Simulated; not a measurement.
{"subject": "MgZnO₂ with Al on 3.12% of the Mg sites (6.6×10²⁰ cm⁻³)", "series": ["Dopants on 3.12% of the Mg sites of MgZnO₂ (6.6×10²⁰ cm⁻³)", "Al on Mg in MgZnO₂"], "host": {"name": "MgZnO₂", "space_group": "Pmc2_1", "conventional_vectors_ang": {"a": [-3.265, 0.0, 0.0], "b": [0.0, 5.614, 0.0], "c": [0.0, 0.0, -5.153]}, "about": "Its lattice was relaxed beforehand in our DFT code, with r²SCAN. It's an ordered model of an alloy whose real crystals are usually disordered.", "conduction_edge_at": "Γ", "valence_edge_at": "Γ"}, "cell": {"about": "One neutral dopant in a periodic cell with the undoped lattice, so the dopants form an ordered array, all of them substitutional, with no pairs, clusters or compensating defects. It doesn't show whether so much can be dissolved, or how much of it would be active in a real sample. In particular, one neutral dopant can't form a negative DX centre by taking another's electron.", "formula": "Mg31Zn32O64Al", "nearest_dopants_apart_ang": 12.2, "vectors_ang": [[6.529, 0.0, 10.305], [6.529, 0.0, -10.305], [6.529, 11.228, 0.0]]}, "structure": {"method": "r²SCAN in VASP 6.6.1 (our patched build), on a k-mesh of 3×3×3, through Γ, with our own optimiser. PBEsol first relaxed 6 starts with no symmetry in a cell of 64 atoms: the dopant on its site, with its neighbours moved out or in, with a bond broken in either of two ways, and shaken. r²SCAN then relaxed the lowest few there, each with the symmetry that it nearly had, and the best once more with no symmetry and a bond stretched. The lowest, and up to three others that might be lower at this concentration, were then relaxed in this cell. A form with less symmetry is taken only if it's lower by about 0.03 eV. In r²SCAN, a dopant whose valence differs from the replaced atom's began with a moment, and unless one is given lost it, or was lower without it. A hybrid's own relaxation, which wasn't run, might trap a carrier that this leaves free.", "site": "Mg site, beside 4 O", "point_group": "m", "keeps_the_site's_symmetry": true, "dopant's_move_ang": 0.02, "bonds_ang": ["O 1.790", "O 1.790", "O 1.794", "O 1.794"], "the_replaced_atom's_bonds_ang": ["O 1.957", "O 1.957", "O 1.967", "O 1.973"], "atoms_near_the_dopant_ang": ["Al 0.000 0.000 0.000", "O 1.489 0.830 0.548", "O -1.489 0.830 0.547", "O 0.000 -0.030 -1.794", "O 0.000 -1.699 0.576", "Mg 0.000 -1.900 -2.550", "Zn -1.651 0.932 -2.568", "Zn 1.652 0.932 -2.568", "Mg 0.000 -1.887 2.591", "O 0.000 -0.029 3.207", "Zn 1.621 0.918 2.621", "Zn -1.621 0.918 2.621", "Zn 1.617 2.812 0.008", "Zn -1.617 2.812 0.008", "Mg 3.246 0.000 0.009", "Mg -3.246 0.000 0.009", "Zn -1.659 -2.813 0.006", "Zn 1.659 -2.813 0.006", "O 1.630 -2.795 -1.970", "O -1.630 -2.795 -1.970", "O -1.627 2.799 -1.971", "O 1.627 2.799 -1.971", "O 3.253 -0.033 -1.956", "O -3.253 -0.033 -1.956", "O 0.000 3.747 0.624", "O -3.260 -1.856 0.624", "O 3.260 -1.856 0.624"]}, "lattice_strain": {"method": "r²SCAN in VASP 6.6.1 (our patched build): the doped cell's stress, less the undoped cell's and corrected for the plane waves' cutoff and the forces left on its atoms, over the host's stiffness. This is the strain that would free the cell, to first order, averaged over the dopant's orientations. It includes the free carriers' own effect. The bands below are at the undoped lattice, and the gap's further change is the undoped host's under this strain, in r²SCAN.", "known_error": "Against measured lattices, for 17 dopants in Si, Ge, diamond, GaAs, GaSb and two oxides, the median error in the strain over the dopants' density was 0.25 Å³, or 9%, with every sign right, which passed our check. In those oxides, Nb's in SrTiO₃ was 1% too large, and Sn's in In₂O₃ 37% too small. It has no layered host.", "mean_linear_strain_percent": 0.015, "by_axis_percent": {"along a": -0.026, "along b": -0.03, "along c": 0.101}, "linear_strain_over_the_dopants'_density_ang3": 0.23, "gap's_further_change_eV": -0.003}, "bands": {"method": "Each method is a self-consistent run in VASP 6.6.1 (our patched build) on the structure above, with a Gaussian smearing of 0.08 eV and no spin–orbit coupling. Our own script unfolds its orbitals by projecting them on the host's Bloch states. A doped cell's band edge is where most of the weight of the host's edge state has gone, so the dopant's own states may lie in the gap beyond it. Where the dopant splits degenerate states, an edge or valley is the mean of those that fold onto one k-point of the cell. Changes are from the same cell with no dopant, and an edge's own shift is against the mean potential at the cores of the host's atoms beyond the dopant's neighbours. A share on an atom is that of the weight within all the atoms' spheres. Carriers count as free where over half of their orbital (or 35%, if that gives a whole number of them) lies on the host's few states nearest the edge, or nearly all on its nearest dozen, and the edge itself holds some. Two filled orbitals that share one such state evenly count as one. The plane waves reach 430 eV, with the PAW files Al_GW, Mg_GW, O_GW and Zn_GW. The undoped host's Fermi surface for that many carriers comes from fine k-meshes of its primitive cell, in the same method, at 0 K, and gives the rigid bands' values. The unfolded band's shift and slope at one pair of k-points then give the values with the dopant, and those with the same carriers in a uniform background in its place. Those points lie away from the array's Bragg planes, on HSE06's surface for the nearest of 0.5, 1, 2 or 3 carriers in the cell. An ordered array also slows an orbital just by mixing in the host's states that it folds nearby, as a random alloy wouldn't. So the slope is divided by that which the same mixture of up to 14 of the nearest would have in the rigid bands. The Fermi level and the edges keep the array's repulsion between those states, except among nearly level ones, whose mean is taken. The optical mass is ne²/ε₀ωp², with ωp unscreened, so a measured plasma edge lies lower by about √ε∞. It has no enhancement by phonons. None of these functionals has the carriers' dynamical screening, which narrows a real doped crystal's gap, and only the hybrid has part of their exchange. The absorption edge is the lowest vertical transition that the carriers don't block, whether or not it's allowed, with no excitons or band tails. The band that holds no carriers is taken to shift as its edge does. The array folds host states near the conduction edge onto each other, and the dopant's self-consistent potential mixes them. The scattering potential is the root-mean-square matrix element between those that first become nearly level, about 0.78 eV from the edge and 0.56 Å⁻¹ apart, times the cell's volume. Where a second band is nearly level at the same wavevector, the mean includes the element with it too, which may be zero by symmetry. In the Born approximation the rate of scattering between them goes as its square. It isn't a mobility, and says nothing of scattering between other states. It's left out where the dopant mixes them strongly with further levels.", "known_error": "The masses missed our check against measured plasma energies: for 10 pairs of host and dopant, HSE06's median error was 32%, and the meta-GGAs' 19 to 34%. In HSE06, Mo in In₂O₃ got no mass, and counts as a miss. P in Ge was within 1%, Sn in In₂O₃ about 10% too light, C in GaAs 45% too heavy, and Nb in SrTiO₃ 65% too light. Two labs' masses for Al in ZnO themselves differ by a factor of 1.8. The rise of the absorption edge, or of the Fermi level over the valence edge, missed our check: for 10 donors in oxides and GaN, HSE06's was always above the measured one, by a median of 0.24 eV, or 82%, and the meta-GGAs' by 0.23 to 0.29 eV. It had the right order in 39 of the 41 pairs of one lab's samples that differ by over 0.05 eV. The gap's narrowing by carriers missed our check: for Si in β-Ga₂O₃ and Zn in GaAs, HSE06 gave only about 12% of that inferred from measurements, and the meta-GGAs about 5%. In our tests on F in ZnO and Al in Si, a cutoff of 620 eV with finer grids moved the meta-GGAs' change of gap, Fermi level and mass by at most 1%. For Al in 54 atoms of Si, a finer k-mesh moved HSE06's by 3%, 1% and under 1%. The array's shape matters. For 147 dopants in two shapes of cell, scaled to one concentration, r²SCAN's change of gap differed by a median of 0.012 eV (28% of it), and for one in ten by over 0.04 eV, or more than its own size. Between two shapes of cell, for 120 donors and acceptors in r²SCAN, the dopant's effect on the Fermi level differed by a median of 0.006 eV (2% of its depth), and for one in ten by over 0.04 eV (9%). Its effect on the mass differed by under 4% of the mass for nine in ten.", "r²SCAN, a meta-GGA": {"k_mesh": "3×3×3, through Γ", "spin": "It was run without spin.", "outcome": "Each dopant gives 1 free electron to the host's conduction band, or 6.6×10²⁰ cm⁻³.", "undoped_gap_eV": 2.659, "gap_change_eV": -0.044, "conduction_edge": {"shift_eV": -0.058, "weight_kept_percent": 99, "on_the_dopant_percent": 0.7}, "valence_edge": {"shift_eV": -0.015, "weight_kept_percent": 95, "on_the_dopant_percent": 0.0, "split_between": [{"shift_eV": -0.054, "weight_percent": 27}, {"shift_eV": 0.015, "weight_percent": 64}]}, "free_electrons": {"with_the_dopant": {"fermi_level_above_the_conduction_edge_eV": 0.748, "fermi_level_above_the_valence_edge_eV": 3.363, "absorption_edge's_rise_eV": 0.71, "optical_mass_in_electron_masses": 0.439, "unscreened_plasma_energy_eV": 1.44}, "undoped_in_a_uniform_background": {"gap_change_eV": -0.014, "fermi_level_above_the_conduction_edge_eV": 0.754, "absorption_edge's_rise_eV": 0.745, "optical_mass_in_electron_masses": 0.438, "unscreened_plasma_energy_eV": 1.44}, "undoped_with_rigid_bands": {"fermi_level_above_the_conduction_edge_eV": 0.752, "absorption_edge's_rise_eV": 0.757, "optical_mass_in_electron_masses": 0.438, "optical_mass_by_axis": {"along a": 0.429, "along b": 0.448, "along c": 0.439}, "unscreened_plasma_energy_eV": 1.44, "states_at_the_fermi_level_per_eV_cm3": 1.6e+21}, "rigid_bands'_change_with_spin_orbit_coupling": {"fermi_level's_depth_eV": 0.0, "optical_mass_percent": 0}}, "band_at_the_fermi_surface": {"slope_over_the_undoped_band's": 1.0, "with_only_the_seven_nearest_put_down_to_the_array": 1.0, "with_the_array's_own_slowing": 0.99, "weight_kept_percent": 99, "on_the_dopant_percent": 0.6, "mostly_in_its_shell": "s", "on_the_replaced_atom_when_undoped_percent": 0.3}, "scattering_potential_for_electrons_eV_ang3": 56.0}, "TASK, a meta-GGA made for band gaps": {"k_mesh": "3×3×3, through Γ", "spin": "It was run without spin.", "outcome": "Each dopant gives 1 free electron to the host's conduction band, or 6.6×10²⁰ cm⁻³.", "undoped_gap_eV": 3.782, "gap_change_eV": -0.082, "conduction_edge": {"shift_eV": -0.096, "weight_kept_percent": 99, "on_the_dopant_percent": 0.6}, "valence_edge": {"shift_eV": -0.014, "weight_kept_percent": 95, "on_the_dopant_percent": 0.0, "split_between": [{"shift_eV": -0.051, "weight_percent": 29}, {"shift_eV": 0.019, "weight_percent": 61}]}, "free_electrons": {"with_the_dopant": {"fermi_level_above_the_conduction_edge_eV": 0.684, "fermi_level_above_the_valence_edge_eV": 4.383, "absorption_edge's_rise_eV": 0.606, "optical_mass_in_electron_masses": 0.458, "unscreened_plasma_energy_eV": 1.41}, "undoped_in_a_uniform_background": {"gap_change_eV": -0.048, "fermi_level_above_the_conduction_edge_eV": 0.691, "absorption_edge's_rise_eV": 0.648, "optical_mass_in_electron_masses": 0.456, "unscreened_plasma_energy_eV": 1.41}, "undoped_with_rigid_bands": {"fermi_level_above_the_conduction_edge_eV": 0.687, "absorption_edge's_rise_eV": 0.691, "optical_mass_in_electron_masses": 0.458, "optical_mass_by_axis": {"along a": 0.446, "along b": 0.473, "along c": 0.458}, "unscreened_plasma_energy_eV": 1.41, "states_at_the_fermi_level_per_eV_cm3": 1.6e+21}}, "band_at_the_fermi_surface": {"slope_over_the_undoped_band's": 1.0, "with_only_the_seven_nearest_put_down_to_the_array": 1.0, "with_the_array's_own_slowing": 0.99, "weight_kept_percent": 98, "on_the_dopant_percent": 0.6, "mostly_in_its_shell": "s", "on_the_replaced_atom_when_undoped_percent": 0.3}, "scattering_potential_for_electrons_eV_ang3": 70.0}, "LAK, a meta-GGA made for gaps and bonding": {"k_mesh": "3×3×3, through Γ", "spin": "It was run without spin.", "outcome": "Each dopant gives 1 free electron to the host's conduction band, or 6.6×10²⁰ cm⁻³.", "undoped_gap_eV": 2.854, "gap_change_eV": -0.036, "conduction_edge": {"shift_eV": -0.051, "weight_kept_percent": 99, "on_the_dopant_percent": 0.7}, "valence_edge": {"shift_eV": -0.015, "weight_kept_percent": 95, "on_the_dopant_percent": 0.0, "split_between": [{"shift_eV": -0.051, "weight_percent": 29}, {"shift_eV": 0.017, "weight_percent": 62}]}, "free_electrons": {"with_the_dopant": {"fermi_level_above_the_conduction_edge_eV": 0.735, "fermi_level_above_the_valence_edge_eV": 3.553, "absorption_edge's_rise_eV": 0.702, "optical_mass_in_electron_masses": 0.442, "unscreened_plasma_energy_eV": 1.44}, "undoped_in_a_uniform_background": {"gap_change_eV": -0.004, "fermi_level_above_the_conduction_edge_eV": 0.741, "absorption_edge's_rise_eV": 0.74, "optical_mass_in_electron_masses": 0.44, "unscreened_plasma_energy_eV": 1.44}, "undoped_with_rigid_bands": {"fermi_level_above_the_conduction_edge_eV": 0.74, "absorption_edge's_rise_eV": 0.744, "optical_mass_in_electron_masses": 0.44, "optical_mass_by_axis": {"along a": 0.431, "along b": 0.449, "along c": 0.441}, "unscreened_plasma_energy_eV": 1.44, "states_at_the_fermi_level_per_eV_cm3": 1.6e+21}}, "band_at_the_fermi_surface": {"slope_over_the_undoped_band's": 1.0, "with_only_the_seven_nearest_put_down_to_the_array": 1.0, "with_the_array's_own_slowing": 0.99, "weight_kept_percent": 99, "on_the_dopant_percent": 0.7, "mostly_in_its_shell": "s", "on_the_replaced_atom_when_undoped_percent": 0.3}, "scattering_potential_for_electrons_eV_ang3": 57.0}, "no_result": {"HSE06": "It wasn't run in this cell."}, "agreement": "The methods agree on the number of free carriers. At the undoped lattice the gap narrows in r²SCAN, TASK and LAK. Against the rigid bands', the optical mass changes by no more than 8% in r²SCAN, TASK and LAK."}, "run_times": ["PBEsol relaxation of a doped cell in VASP, 6 runs (64 atoms): 250 to 692 s each on 8 vCPUs (AMD EPYC, Intel Xeon).", "r²SCAN relaxation of a doped cell in VASP, 3 runs (64 to 128 atoms): 1,244 to 4,843 s each on 32 vCPUs (AMD EPYC).", "r²SCAN bands of the doped cell in VASP (128 atoms): 1,669 s on 32 vCPUs (AMD EPYC).", "r²SCAN bands of the undoped cell in VASP (128 atoms): 1,549 s on 32 vCPUs (Intel Xeon).", "r²SCAN bands of the undoped cell with carriers in a uniform background in VASP (128 atoms): 1,183 s on 32 vCPUs (AMD EPYC).", "TASK bands of the doped cell in VASP (128 atoms): 2,748 s on 32 vCPUs (AMD EPYC).", "TASK bands of the undoped cell in VASP (128 atoms): 2,037 s on 32 vCPUs (AMD EPYC).", "TASK bands of the undoped cell with carriers in a uniform background in VASP (128 atoms): 1,619 s on 32 vCPUs (AMD EPYC).", "LAK bands of the doped cell in VASP (128 atoms): 1,571 s on 32 vCPUs (Intel Xeon).", "LAK bands of the undoped cell in VASP (128 atoms): 1,264 s on 32 vCPUs (AMD EPYC).", "LAK bands of the undoped cell with carriers in a uniform background in VASP (128 atoms): 1,695 s on 32 vCPUs (Intel Xeon).", "r²SCAN stress of the doped cell in VASP (128 atoms): 3,142 s on 32 vCPUs (AMD EPYC).", "r²SCAN stress of the undoped cell in VASP (128 atoms): 3,729 s on 32 vCPUs (AMD EPYC)."]}